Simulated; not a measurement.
{"formula": "C5H8N2O4S", "space_group": "P2_1/c", "property": "relaxed structure and formation energy", "method": {"name": "r²SCAN+rVV10", "program": "dft", "known_error": "On molecular and organic crystals with hydrogen in our tests, none with a Hubbard U, it put 14 formation energies 0.1 eV per atom below their measured enthalpies, and made volumes 5% too small, on average. Its competing phases and elements may have used any of our builds. Put on one zero, their energies agreed within 0.13 meV per atom in nine of ten, but about one magnetic run in fifty ended in another state."}, "notes": ["The hull is built from a list of measured and predicted phases of these elements, in the same method. Most of those were relaxed by a learned potential and then loosely by DFT, which in a few left the potential's cell as it was.", "The formation energy leaves out zero-point energy, which matters with so much hydrogen, and in our tests those of compounds rich in N–H bonds lay 0.06 to 0.19 eV per atom below their measured enthalpies.", "The cohesive energy is relative to free atoms, and not to free molecules.", "An organic compound can lie far above the hull and still keep, since its bonds change only over high barriers.", "The groups are judged by their atoms' distances, and leave out bonds to metals.", "A label such as C1 counts that element's sites, in the structure's order.", "The formation energy is relative to graphite, H₂ molecules, O₂ molecules, N₂ molecules and orthorhombic S₈.", "Our list of phases has no other structure of this formula, so none was compared.", "In a crystal of molecules, the gap in r²SCAN+rVV10 was typically 35 to 45% narrower than by G₀W₀ in our tests."], "structure": {"cell": {"a": 10.932, "b": 6.19, "c": 13.714, "beta": 127.42}, "sites": [["C", "4e", 0.0227, 0.24, 0.2683], ["C", "4e", 0.0415, 0.7454, 0.1675], ["C", "4e", 0.0624, 0.25, 0.4625], ["C", "4e", 0.1787, 0.2397, 0.3325], ["C", "4e", 0.2171, 0.2505, 0.5207], ["H", "4e", 0.0183, 0.2459, 0.015], ["H", "4e", 0.0526, 0.7363, 0.3312], ["H", "4e", 0.2351, 0.2346, 0.2895], ["H", "4e", 0.2349, 0.748, 0.6778], ["H", "4e", 0.2688, 0.7463, 0.3197], ["H", "4e", 0.3009, 0.244, 0.1195], ["H", "4e", 0.3899, 0.2454, 0.5002], ["H", "4e", 0.4941, 0.0084, 0.7711], ["O", "4e", 0.2769, 0.7441, 0.5624], ["O", "4e", 0.4304, 0.7396, 0.988], ["O", "4e", 0.4795, 0.0603, 0.3221], ["O", "4e", 0.4792, 0.047, 0.8354], ["N", "4e", 0.1927, 0.7469, 0.2265], ["N", "4e", 0.2736, 0.2454, 0.4565], ["S", "4e", 0.4298, 0.7411, 0.0935]], "relaxed_in": "r²SCAN+rVV10", "before_relaxation": {"source": "a measured one from the Crystallography Open Database", "space_group": "P2_1/c", "cell": {"a": 10.951, "b": 6.461, "c": 13.831, "beta": 127.5}, "sites": [["C", "4e", 0.0174, 0.2397, 0.2614], ["C", "4e", 0.0447, 0.7456, 0.1732], ["C", "4e", 0.0607, 0.2483, 0.4559], ["C", "4e", 0.1725, 0.2377, 0.3239], ["C", "4e", 0.2145, 0.2468, 0.512], ["H", "4e", 0.0241, 0.2487, 0.0029], ["H", "4e", 0.0567, 0.74, 0.3277], ["H", "4e", 0.2139, 0.2338, 0.2803], ["H", "4e", 0.224, 0.747, 0.683], ["H", "4e", 0.262, 0.746, 0.307], ["H", "4e", 0.293, 0.247, 0.102], ["H", "4e", 0.3696, 0.2398, 0.486], ["H", "4e", 0.498, 0.012, 0.78], ["O", "4e", 0.2774, 0.7403, 0.5646], ["O", "4e", 0.4309, 0.735, 0.9923], ["O", "4e", 0.4797, 0.076, 0.3177], ["O", "4e", 0.4814, 0.0518, 0.8375], ["N", "4e", 0.1958, 0.749, 0.2306], ["N", "4e", 0.2696, 0.2412, 0.4475], ["S", "4e", 0.4296, 0.744, 0.0961]]}}, "values": {"formation_energy_eV_per_atom": -0.538, "energy_above_hull_meV_per_atom": 152, "cohesive_energy_eV_per_atom": 4.6, "band_gap_eV": 3.94, "gap_is_direct": true, "least_direct_gap_eV": 3.94, "density_g_per_cm3": 1.73, "volume_Å3_per_atom": 9.21, "magnetic_order": "none", "covalent_groups_of_non_metals_per_formula_unit": {"C5H7N2": 1, "HSO4": 1}, "dimensions_of_bonding": 0, "is_polar": false, "nearest_neighbours_Å": {"H–N": 1.02, "H–O": 1.02, "C–H": 1.08, "C–N": 1.33, "O–S": 1.45}, "neighbours": {"C1 and C3": "1 H at 1.08 Å and 2 C at 1.36 to 1.42 Å (C–C–C 120°)", "C2": "1 N at 1.33 Å and 2 C at 1.42 Å", "C4 and C5": "1 H at 1.08 Å, 1 N at 1.35 Å and 1 C at 1.36 Å (N–C–C 121°)", "H1, H2, H3 and H6": "1 C at 1.08 Å", "H4, H5 and H7": "1 N at 1.02 Å, facing 1 O at 1.87 to 1.90 Å (N–H···O 156 to 171°)", "H8": "1 O at 1.02 Å, facing 1 O at 1.53 Å (O–H···O 177°)", "O1, O2 and O3": "1 S at 1.45 to 1.48 Å", "O4": "1 H at 1.02 Å and 1 S at 1.58 Å", "N1": "2 H at 1.02 Å (118° apart) and 1 C at 1.33 Å", "N2": "1 H at 1.02 Å and 2 C at 1.35 Å (C–N–C 121°)", "S": "4 O (2 at 1.45, 1 at 1.48 and 1 at 1.58 Å)"}, "lowest_mixture_of_other_formulas": [{"formula": "(NH4)2SO4", "space_group": "Pna2_1", "share_of_atoms": 0.75, "formation_energy_eV_per_atom": -0.92, "structure_is_from": "the Materials Project"}, {"formula": "C", "share_of_atoms": 0.25}], "energy_above_that_mixture_meV_per_atom": 152}, "measured": ["Measured at 120 K: a = 10.951 Å, b = 6.461 Å, c = 13.831 Å and β = 127.50° (Hursthouse et al., CrystEngComm, 2014; COD 7213920). The relaxed volume is 5.1% smaller. In the measured cell, the relaxed fractional coordinates put every atom but H within 0.12 Å of its measured place, and every H within 0.22 Å. A measured place of H is often rough, above all where it was found with X-rays, which hardly see H and put it too near the atom that it is bonded to.", "Measured: volume 9.71 Å³/atom (120 K, diffraction)."], "notes_on_the_results": {"notes": ["DFT reaches this structure both by itself and after a learned potential has taken the relaxation's first steps. No distortion of lower symmetry was looked for, except any that an order of spins or orbitals brings, so the crystal may be unstable against one.", "Its volume ends 5% smaller than in the measured structure from which it began. The calculation leaves out thermal and zero-point expansion.", "The strongest bonds, judged by their lengths, form separate C₅H₇N₂ and HSO₄ groups, and the shortest contact between those is H–O at 1.53 Å. That joins two of one kind of part, and not parts of different kinds. Between atoms other than H it is O–O at 2.55 Å.", "The relaxed crystal is itself among the listed phases, and the Materials Project or the COD lists a sample in its space group.", "No moments survive from a start with parallel spins.", "The band gap is direct, at the zone-boundary point k = (0.5, 0, 0). The conduction bands are as low at a point near k = (0.5, 0.2, 0), to within 0.01 eV. Here k is in the reciprocal axes of the conventional cell."]}, "run_times": {"relaxation_and_ground_state": ["The learned potential PET-MAD, first guess at the structure, which DFT may not use (80 atoms): 61 s on 4 vCPUs (AMD EPYC).", "r²SCAN+rVV10 single point, 2 runs (80 atoms, 12 k-points, spin-polarised): 8 s each on 16 vCPUs (AMD EPYC).", "r²SCAN+rVV10 relaxation, 5 runs (80 atoms): from 7 s (16 k-points, 2 steps) to 26 s (12 k-points, 7 steps) on 16 vCPUs, summing to 79 s.", "r²SCAN+rVV10 single point with band energies, 2 runs (80 atoms, 16 k-points): 23 s (bands at 26 k-points) and 25 s (bands at 63 k-points) on 16 vCPUs.", "Together these used 42 vCPU-minutes."]}}